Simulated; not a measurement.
{"formula": "BaAl2O4", "space_group": "P6_322", "property": "effective masses", "method": {"name": "r²SCAN without spin–orbit coupling or phonons, as the bare bands' conductivity masses, averaged over each edge's carriers at 300 K", "program": "The DFT code and BoltzTraP2 26.3.1"}, "notes": ["A carrier's mass is the harmonic mean over directions.", "The distance to the next band is the least at one k-point, among the states within 0.1 eV of the edge.", "The remaining notes are on the crystal's structure and ground state.", "The gap in r²SCAN is typically 20 to 30% too narrow, by our tests."], "caution": "Some of these results are doubtful; see the notes after them.", "values": {"electron_mass_mₑ": 0.47, "electron_masses_by_direction_mₑ": {"in the ab plane": 0.46, "along c": 0.51}, "electron_density_of_states_mass_mₑ": 0.47, "effective_density_of_conduction_states_at_300_K_per_cm3": 8e+18, "conduction_bottom_at": "Γ", "distance_to_the_next_conduction_band_eV": 1.37, "hole_mass_mₑ": 3.9, "hole_masses_by_direction_mₑ": {"in the ab plane": 19, "along c": 1.5}, "hole_density_of_states_mass_mₑ": 12, "effective_density_of_valence_states_at_300_K_per_cm3": 1.1e+21, "valence_top_at": "K", "distance_to_the_next_valence_band_eV": 0.0}, "structure": {"cell": {"a": 5.203, "c": 8.894}, "sites": [["Ba", "2b", 0, 0, 0.25], ["Al", "4f", "1/3", "2/3", 0.0541], ["O", "2c", "1/3", "2/3", 0.25], ["O", "6g", 0.6463, 0, 0]], "relaxed_in": "r²SCAN", "starting_structure": "a calculated one from the Materials Project"}, "ground_state": {"method": "r²SCAN", "program": "dft", "energy_above_hull_meV_per_atom": 0, "magnetic_order": "none"}, "notes_on_the_results": {"on_the_method": {"known_error": "We have no test on bands as narrow as its holes', whose masses depend strongly on the functional, and whose real carriers often hop as small polarons, while in our tests the electrons' masses of 12 semiconductors were 8% off HSE06's."}}, "run_times": {"this_property": ["r²SCAN single point with band energies, 2 runs (14 atoms, 75 k-points): 3 s (bands at 1 k-point) and 7 s (bands at 30 k-points) on 4 vCPUs (AMD EPYC).", "r²SCAN single point with band energies, 5 runs (14 atoms, 75 k-points): from 11 s (bands at 242 k-points) to 25 s (bands at 246 k-points) on 16 vCPUs, summing to 82 s.", "BoltzTraP2, band interpolation and Boltzmann transport (14 atoms, 5 bands, 666 irreducible k-points): 44 s on 4 vCPUs (AMD EPYC).", "Together these used 25 vCPU-minutes."]}}